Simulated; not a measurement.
{"formula": "TlGdP2S6", "space_group": "P2_1", "property": "Mössbauer parameters", "of": {"nucleus": "155Gd"}, "method": {"name": "r²SCAN+rVV10", "program": "dft", "known_error": "In our tests its isomer shifts missed 17 measured ones by 0.02 mm/s on average, of a range of 0.7."}, "notes": ["The parameters are for atoms at rest. Velocities are for the γ ray of 86.5 keV. The coupling is eQVzz, for the ground level's tabulated quadrupole moment Q of +1270 mb (Stone, IAEA, INDC(NDS)-0833, 2021).", "The isomer shift is against a source in SmPd₃, from the density at the nucleus by a straight line that is fitted to the measured shifts of 17 sites. Thirteen of those sites are in closely related silicides, and none is in an oxide. In our tests on three metals, Vzz was 0.4 to 1.6 times the measured one.", "Spin–orbit coupling is left out, which can move the gradients at and beside Tl and Gd. In our tests it moved some heavy elements' by next to nothing, and Bi's in Bi₂Se₃ by over half.", "The gradients are those of the magnetic state, whose order, uneven filling of the orbitals or slight distortion can give a site a gradient or an asymmetry that the structure's symmetry forbids.", "Where the asymmetry is near 1, the signs and Vzz's axis say little.", "The remaining notes are on the crystal's structure and ground state.", "The gap in r²SCAN+rVV10 is typically 20 to 30% too narrow, by our tests.", "With spin–orbit coupling a gap in r²SCAN+rVV10 is usually too narrow, so it needn't be nearer the real one than the gap without.", "r²SCAN+rVV10 can choose the wrong magnetic order, or give one to a crystal that really has none."], "caution": "The crystal's structure or ground state is in some doubt; see the notes after the results.", "values": {"sites": {"Gd": {"isomer_shift_mm_per_s": 0.61, "quadrupole_coupling_mm_per_s": -3.17, "Vzz_1e21_V_per_m2": -7.2, "asymmetry": 0.91, "Vzz_axis": "at 71° to its shortest bond (to S)"}}}, "structure": {"cell": {"a": 6.477, "b": 7.298, "c": 9.877, "beta": 91.76}, "sites": [["Tl", "2a", 0.1869, 0, -0.0042], ["Gd", "2a", 0.2878, 0.775, 0.4979], ["P", "2a", 0.1778, 0.2828, 0.3269], ["P", "2a", 0.3068, 0.5103, 0.2052], ["S", "2a", 0.0997, 0.7114, 0.2327], ["S", "2a", 0.0918, 0.6944, 0.7535], ["S", "2a", 0.1332, 0.401, 0.5122], ["S", "2a", 0.3409, 0.4237, 0.0178], ["S", "2a", 0.4082, 0.0899, 0.3316], ["S", "2a", 0.4366, 0.0803, 0.6768]], "relaxed_in": "r²SCAN+rVV10", "starting_structure": "a guess, made by putting other elements into another crystal's structure, and relaxing or resizing it with learned potentials"}, "ground_state": {"method": "r²SCAN+rVV10", "program": "dft", "energy_above_hull_meV_per_atom": 0, "magnetic_order": "ferromagnetic", "kind_of_order_is_decided_in_this_method": false}, "notes_on_the_results": {"notes": ["No hyperfine field is given, since in our tests at Eu and Gd its contact part was 3 to 8 times the whole measured field.", "The remaining notes are on the crystal's structure and ground state.", "The magnetic order is undecided, since the lowest states are too close to rank with confidence."]}, "run_times": {"this_property": ["r²SCAN+rVV10 single point with electric field gradients (20 atoms, 100 k-points, spin-polarised): 69 s on 16 vCPUs (AMD EPYC)."]}}